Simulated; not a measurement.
{"material": "amorphous Ge₃₉Sb₂₀Te₄₁", "family": "selector and phase-change alloys", "design": {"base": "Te", "second": "Ge", "second_percent": 39, "third": "Sb", "third_percent": 20, "fourth": null, "fourth_percent": 0}, "nominal_atomic_percent": {"Ge": 39.0, "Sb": 20.0, "Te": 41.0}, "method": "One cell of this glass, which learned potentials quenched from the melt and DFT then relaxed. One cell's values scatter about the glass's. The melts were cooled under a load, which was chosen to bring six trial glasses near their measured densities. So fast a quench leaves more disorder than a real glass has, and the composition may really crystallise or unmix. VASP then calculated the cells in r²SCAN+rVV10 at one k-point, without spin. A cell counts as relaxed if no force is over 0.15 eV/Å. A learned potential proposes how the ions follow a strain or a field, and directions in which it slides are pinned. That can leave one cell's modulus a fifth too high. The moduli are Voigt's averages, an upper bound. Neighbours are counted within 0.4 Å of the sum of their covalent radii but not across four-membered rings, and their means are over the atoms. The mean bond length averages each kind of bond's median. The formation energy is from the elements' crystals and molecules, whose runs had their own cutoff and k-meshes, with no correction. The electrons' responses are plain r²SCAN's. The spectrum is of independent electrons on a finer mesh, with the empty bands raised by HSE06's shift. Tauc's line is fitted where α is 100,000 to 400,000 per cm. The index is at 1550 nm, from that spectrum alone. The index leaves out the defects' absorption, below the Tauc gap or under 0.25 eV in r²SCAN. A nearly gapless cell's index can be a fifth from the others'.", "check_against_measurements": {"summary": "Against measurements on chalcogenide films and glasses, this method's mean error, and its root-mean-square error in a change, were: density 3% low and 4% (32 cases, and 1 with no value); Young's modulus 14% low and 20% (32 cases); index 7% high and 11% (18 cases); dielectric constant κ 4% high and 24% (8 cases, and 2 with no value); Tauc gap 22% low and 29% (27 cases). Over amorphous materials of all sorts, they were 1% high and 2% for 50 bond lengths, and 1% high and 13% for 53 coordination numbers. Between like materials the Tauc gap did no better than predicting no change. There were too few cases to judge dielectric constant κ. No formation energy or thermal conductivity was compared.", "properties": {"density": {"bar": "met", "least_change_taken_as_resolved": "10%"}, "Young's modulus": {"bar": "missed, with an error in a change of 20%, against a bar of 13% and 44% for predicting no change", "least_change_taken_as_resolved": "22%"}, "refractive index": {"bar": "missed, with an error in a change of 11%, against a bar of 3.5% and 22% for predicting no change", "least_change_taken_as_resolved": "13%"}, "mean bond length": {"bar": "missed, with an error in a change of 2.7% among films, against a bar of 2% and 22% for predicting no change", "least_change_taken_as_resolved": "4%"}, "mean coordination number": {"bar": "missed, with an error in a change of 13% (15% among films), against a bar of 10% and 69% for predicting no change", "least_change_taken_as_resolved": "17%"}}, "failed": {"Tauc gap, between like materials": "an error in a change of 29%, against a bar of 9% and 24% for predicting no change"}}, "atoms_in_the_cell": {"Ge": 39, "Sb": 20, "Te": 41}, "density_g_per_cm3": 5.788, "youngs_modulus_gpa": 34.22, "mean_coordination": 3.04, "mean_bond_length_angstrom": 2.733, "formation_energy_ev_per_atom": 0.072, "bulk_modulus_gpa": 24.691, "shear_modulus_gpa": 13.483, "failures": [], "structure_from_the_learned_potential": {"cubic_cell_side_angstrom": 14.442, "positions_angstrom": {"Ge": [[1.915, 8.032, 2.026], [7.549, 1.593, 2.236], [5.211, 9.204, 12.413], [14.317, 3.077, 0.535], [6.545, 5.545, 2.848], [3.935, 1.084, 11.411], [9.718, 8.713, 3.26], [8.945, 8.554, 11.078], [10.172, 10.82, 4.474], [10.546, 14.033, 11.44], [9.062, 5.116, 10.074], [13.338, 9.894, 2.92], [12.086, 5.902, 2.444], [10.93, 5.837, 13.111], [2.405, 12.067, 2.664], [6.636, 12.437, 11.018], [5.236, 7.005, 4.582], [13.444, 13.007, 9.002], [10.379, 2.365, 2.38], [11.968, 8.929, 9.309], [5.62, 10.986, 9.209], [8.333, 5.179, 4.674], [2.085, 6.542, 14.179], [5.675, 9.971, 1.598], [5.967, 13.985, 2.299], [12.747, 1.592, 13.7], [3.98, 2.313, 1.558], [3.061, 10.478, 12.546], [13.739, 6.333, 11.211], [2.986, 13.707, 9.987], [8.651, 13.461, 9.993], [8.378, 11.656, 6.062], [1.215, 13.946, 8.269], [2.618, 4.567, 12.617], [12.195, 0.435, 9.888], [5.228, 3.421, 6.578], [3.368, 11.261, 10.194], [11.863, 12.338, 7.243], [11.693, 12.259, 12.676]], "Sb": [[4.917, 2.94, 9.747], [10.077, 11.379, 0.246], [2.548, 1.633, 4.773], [5.808, 10.928, 6.461], [11.962, 5.107, 7.95], [13.664, 11.286, 11.042], [1.43, 4.651, 4.187], [3.229, 6.714, 9.857], [2.552, 12.194, 6.739], [10.967, 1.859, 8.025], [14.103, 1.467, 11.38], [13.32, 13.519, 0.016], [14.402, 0.495, 4.114], [10.09, 1.588, 13.122], [4.964, 5.23, 11.628], [11.256, 0.073, 5.739], [6.084, 0.194, 12.728], [0.829, 13.387, 12.302], [1.986, 2.002, 7.609], [8.145, 1.089, 8.373]], "Te": [[9.656, 11.51, 8.534], [0.595, 11.913, 4.712], [3.915, 9.137, 3.664], [11.511, 8.507, 1.347], [1.354, 14.401, 1.73], [6.749, 8.252, 6.381], [2.503, 2.077, 13.427], [6.3, 2.769, 0.136], [8.444, 14.203, 5.485], [7.259, 11.767, 2.921], [7.524, 2.497, 10.842], [4.357, 13.859, 4.432], [9.791, 4.759, 1.274], [13.99, 3.195, 6.75], [9.84, 7.396, 8.576], [3.532, 5.628, 6.138], [0.746, 10.285, 0.981], [8.957, 14.023, 0.32], [11.704, 12.25, 2.623], [4.984, 14.217, 8.288], [7.658, 8.107, 1.776], [9.864, 3.087, 4.894], [1.673, 10.17, 8.52], [1.324, 4.471, 10.341], [7.438, 10.633, 12.901], [10.523, 6.751, 4.813], [0.207, 7.296, 4.02], [4.985, 7.254, 14.128], [8.303, 6.282, 12.407], [5.985, 8.422, 9.974], [1.723, 8.21, 11.798], [4.516, 13.197, 0.219], [13.762, 5.608, 14.267], [11.715, 8.363, 12.057], [7.412, 4.915, 7.178], [13.277, 3.159, 2.981], [13.864, 7.165, 8.462], [3.189, 4.928, 1.913], [11.696, 4.32, 10.827], [5.824, 3.002, 3.891], [12.069, 9.974, 6.135]]}}, "structure_relaxed_by_dft": {"cubic_cell_side_angstrom": 14.442, "positions_angstrom": {"Ge": [[1.926, 7.983, 1.996], [7.449, 1.697, 2.182], [5.197, 9.162, 12.466], [0.004, 3.187, 0.561], [6.729, 5.494, 2.899], [3.978, 1.049, 11.395], [9.633, 8.786, 3.288], [8.943, 8.728, 11.145], [10.15, 11.008, 4.347], [10.542, 13.925, 11.426], [8.989, 5.157, 10.246], [13.345, 9.898, 2.852], [11.89, 5.852, 2.538], [10.918, 6.174, 13.181], [2.413, 11.933, 2.562], [6.703, 12.348, 11.034], [5.195, 6.87, 4.599], [13.456, 13.094, 8.962], [10.101, 2.232, 2.322], [11.954, 9.073, 9.226], [5.633, 10.932, 9.248], [8.375, 5.154, 4.848], [2.16, 6.423, 14.22], [5.592, 9.969, 1.587], [5.94, 13.986, 2.194], [12.698, 1.773, 13.77], [3.934, 2.235, 1.446], [3.112, 10.559, 12.639], [13.832, 6.405, 11.232], [2.999, 13.702, 9.975], [8.643, 13.432, 9.953], [8.333, 11.608, 6.06], [1.228, 13.969, 8.233], [2.629, 4.545, 12.522], [12.15, 0.461, 9.913], [5.283, 3.27, 6.728], [3.417, 11.283, 10.254], [11.827, 12.358, 7.252], [11.756, 12.179, 12.653]], "Sb": [[4.951, 2.965, 9.775], [10.171, 11.372, 0.318], [2.501, 1.56, 4.687], [5.789, 10.847, 6.524], [11.911, 5.275, 8.045], [13.795, 11.335, 10.954], [1.256, 4.557, 4.243], [3.131, 6.768, 9.756], [2.631, 12.227, 6.748], [10.93, 1.9, 8.064], [14.04, 1.532, 11.408], [13.307, 13.659, 14.335], [14.367, 0.29, 4.127], [10.088, 1.51, 13.083], [4.954, 5.268, 11.494], [11.151, 0.084, 5.789], [6.137, 0.078, 12.654], [0.906, 13.427, 12.229], [2.133, 1.977, 7.524], [8.105, 1.123, 8.37]], "Te": [[9.636, 11.451, 8.501], [0.655, 11.775, 4.686], [3.87, 9.051, 3.64], [11.476, 8.405, 1.367], [1.282, 14.283, 1.674], [6.846, 8.252, 6.187], [2.478, 2.049, 13.373], [6.205, 2.874, 0.088], [8.335, 14.191, 5.53], [7.138, 11.759, 3.001], [7.587, 2.509, 10.906], [4.299, 13.785, 4.321], [9.692, 4.653, 1.266], [14.06, 3.169, 6.866], [9.859, 7.39, 8.579], [3.665, 5.496, 6.356], [0.743, 10.172, 0.883], [8.881, 13.922, 0.285], [11.977, 12.442, 2.34], [4.904, 14.088, 8.076], [7.635, 8.17, 1.708], [9.913, 3.046, 4.845], [1.772, 10.14, 8.528], [1.276, 4.512, 10.26], [7.466, 10.603, 12.962], [10.494, 6.809, 4.869], [0.215, 7.307, 4.01], [4.956, 7.254, 14.244], [8.282, 6.492, 12.514], [5.962, 8.404, 10.0], [1.734, 8.266, 11.97], [4.524, 13.103, 0.132], [13.831, 5.738, 14.303], [11.736, 8.588, 12.02], [7.569, 4.648, 7.366], [13.388, 3.101, 3.019], [13.895, 7.257, 8.415], [3.09, 4.82, 1.961], [11.663, 4.438, 10.952], [5.826, 3.032, 3.909], [12.042, 10.054, 6.053]]}}, "run_times": ["melt and quench on a learned NEP in LAMMPS, and an anneal on PET-MAD-S 1.6, 6 runs (100 atoms): 676 to 1,263 s each on 4 vCPUs (AMD EPYC, Intel Xeon).", "r²SCAN+rVV10 relaxation in VASP, 6 runs (100 atoms): 421 to 1,326 s each on 16 vCPUs (AMD EPYC, Intel Xeon).", "r²SCAN response to a field in VASP, with no result, 3 runs: 96 to 4,004 s each on 16 vCPUs (AMD EPYC, Intel Xeon).", "r²SCAN+rVV10 elastic constants in VASP, 6 runs (100 atoms): 888 to 2,991 s each on 16 vCPUs (AMD EPYC).", "HSE06 levels in VASP, 4 runs (100 atoms): 168 to 303 s each on 16 vCPUs (AMD EPYC, Intel Xeon).", "r²SCAN optical spectrum in VASP, 4 runs (100 atoms): 402 to 939 s each on 16 vCPUs (AMD EPYC).", "r²SCAN response to a field in VASP (100 atoms): 6,704 s on 16 vCPUs (AMD EPYC).", "r²SCAN+rVV10 force constants in VASP (100 atoms): 476 s on 16 vCPUs (Intel Xeon)."]}